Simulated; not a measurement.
{"material": "amorphous AlSmO₃ on GaN", "family": "amorphous insulators on GaN and silicon carbide", "design": {"channel": "GaN", "host": "Al", "guest": "Sm", "share": 0.5, "nitrogen": 0}, "what": "one periodic stack of amorphous AlSmO₃ and GaN(0001), with two interfaces", "formula": "Al23Ga120Sm23H18N120O78", "method": "Quenched from the melt with the learned potential PET-MAD, and partly relaxed in r²SCAN (our DFT code) with the channel's inner planes held. The barriers use this stack's line-up, HSE06 edges for the channel, and dielectric-dependent PBE0 edges for the vibrating glass. The channel is two mirrored halves, whose backs are capped with hydrogen and face each other across a gap.", "check_against_measurements": {"summary": "Barriers for holes were compared with 18 photoemission values from three groups, mostly of simple oxides on GaN. A change of insulator within one group's values was 0.63 eV off, against 1.03 eV for predicting no change, but among the metal oxides alone it was hardly better than predicting no change. Barriers for electrons failed the same check (1.6 eV off, no better than no change), and oxynitrides, the interface's own dipole and the other properties are unchecked.", "properties": {"barrier for holes": {"bar": "missed, with an error in a change of 0.63 eV, where 0.5 was allowed and predicting no change gives 1.03", "least_change_taken_as_resolved": "0.65 eV"}}, "failed": {"barrier for electrons": "an error in a change of 1.63 eV, against a bar of 0.50 and 1.60 for predicting no change"}}, "known_limit": "Against 12 measured cases on GaN and SiC, ten of this method's conduction edges were within about 0.8 eV, as often high as low. MgO's was about 3 eV too low, and that of an oxide of Al and Ti 1.5 eV too high. So a change in the barrier for electrons between insulators was no better than predicting none. Where our DFT code holds a lanthanide's 4f shell in the core, it uses pslibrary's PAW files with an added f projector. That projector was set by agreement with VASP, so a repeat in VASP isn't wholly independent.", "caveats": ["The learned potential treated Sm as Y. DFT has Sm with its 4f shell in the core, so the edges leave out any 4f levels.", "By our own rule, a cell is partly crystallised if its cations' strongest Bragg peak is over half a perfect crystal's. Glassy ones have 0.15 to 0.4 of it, and some lie between.", "The hybrid's gaps of these glasses can miss those of real films by about 2 eV either way. Silica's is 9.9 eV against a measured 8.9 (Afanas'ev and Stesmans, 2000), and MgO's barriers on GaN are 2.3 eV for holes and 0.1 for electrons, against a measured 1.2 and 2.8 (Supardan and colleagues, 2019)."], "against_photoemission": "This very pair wasn't compared. In the check's Al₂O₃ on GaN, the insulator's conduction edge over the channel's valence edge is 0.13 eV above the median of 3 series of measurements (whose values span 0.8 eV), and the barrier for holes is within 0.1 eV of the median of 2 series of measurements (whose values span 0.8 eV). In the check's Al₀.₆₄Ti₀.₃₆O₁.₆₈ on GaN, the insulator's conduction edge over the channel's valence edge is 1.55 eV above one group's measured value, and the barrier for holes is 0.66 eV above one group's measured value. This design may miss by another amount.", "quench_ps": 13.8, "partly_crystallised": false, "strongest_bragg_peak_of_the_cations": 0.269, "barriers_ev": {"electrons": 1.385, "holes": 1.69}, "r2scan_gap_at_one_k_point_ev": 2.138, "largest_force_left_ev_angstrom": 0.15, "structure_from_learned_potential": {"lattice_angstrom": [[9.567, 5.524, 0.0], [-9.567, 5.524, 0.0], [0.0, 0.0, 45.539]], "sites_fractional": [["Ga", 0.0025, 0.5029, 0.6186], ["Ga", 0.1718, 0.8415, 0.6171], ["Ga", 0.0006, 0.0029, 0.6141], ["Ga", 0.1659, 0.3327, 0.6188], ["Ga", 0.3345, 0.6689, 0.619], ["Ga", 0.3351, 0.1696, 0.6116], ["Ga", 0.5031, 0.5004, 0.6168], ["Ga", 0.668, 0.8337, 0.6144], ["Ga", 0.5072, 0.0071, 0.6149], ["Ga", 0.67, 0.3368, 0.6135], ["Ga", 0.8351, 0.6706, 0.6138], ["Ga", 0.8397, 0.1681, 0.6166], ["N", 0.1687, 0.6707, 0.6042], ["N", 0.3386, 0.0023, 0.6008], ["N", 0.1643, 0.1696, 0.6009], ["N", 0.333, 0.5007, 0.6042], ["N", 0.4999, 0.8341, 0.6028], ["N", 0.5046, 0.3373, 0.6008], ["N", 0.667, 0.6658, 0.6008], ["N", 0.8338, 0.0016, 0.6011], ["N", 0.6746, 0.1717, 0.6012], ["N", 0.8386, 0.5053, 0.6019], ["N", 0.0036, 0.8371, 0.6019], ["N", 0.0031, 0.3383, 0.6031], ["Ga", 0.1671, 0.6669, 0.5603], ["Ga", 0.3339, 0.9995, 0.5585], ["Ga", 0.1656, 0.1678, 0.5585], ["Ga", 0.3328, 0.4999, 0.5604], ["Ga", 0.4992, 0.8327, 0.5595], ["Ga", 0.5011, 0.3348, 0.5583], ["Ga", 0.6662, 0.6659, 0.5585], ["Ga", 0.8332, 0.0005, 0.5586], ["Ga", 0.668, 0.167, 0.5587], ["Ga", 0.835, 0.5008, 0.5589], ["Ga", 0.0011, 0.8341, 0.5588], ["Ga", 0.0007, 0.3342, 0.5599], ["N", 0.0, 0.5, 0.545], ["N", 0.1667, 0.8333, 0.545], ["N", 0.0, 0.0, 0.545], ["N", 0.1667, 0.3333, 0.545], ["N", 0.3333, 0.6667, 0.545], ["N", 0.3333, 0.1667, 0.545], ["N", 0.5, 0.5, 0.545], ["N", 0.6667, 0.8333, 0.545], ["N", 0.5, 0.0, 0.545], ["N", 0.6667, 0.3333, 0.545], ["N", 0.8333, 0.6667, 0.545], ["N", 0.8333, 0.1667, 0.545], ["Ga", 0.0, 0.5, 0.5021], ["Ga", 0.1667, 0.8333, 0.5021], ["Ga", 0.0, 0.0, 0.5021], ["Ga", 0.1667, 0.3333, 0.5021], ["Ga", 0.3333, 0.6667, 0.5021], ["Ga", 0.3333, 0.1667, 0.5021], ["Ga", 0.5, 0.5, 0.5021], ["Ga", 0.6667, 0.8333, 0.5021], ["Ga", 0.5, 0.0, 0.5021], ["Ga", 0.6667, 0.3333, 0.5021], ["Ga", 0.8333, 0.6667, 0.5021], ["Ga", 0.8333, 0.1667, 0.5021], ["N", 0.1667, 0.6667, 0.488], ["N", 0.3333, 1.0, 0.488], ["N", 0.1667, 0.1667, 0.488], ["N", 0.3333, 0.5, 0.488], ["N", 0.5, 0.8333, 0.488], ["N", 0.5, 0.3333, 0.488], ["N", 0.6667, 0.6667, 0.488], ["N", 0.8333, 1.0, 0.488], ["N", 0.6667, 0.1667, 0.488], ["N", 0.8333, 0.5, 0.488], ["N", 0.0, 0.8333, 0.488], ["N", 1.0, 0.3333, 0.488], ["Ga", 0.1667, 0.6667, 0.445], ["Ga", 0.3333, 1.0, 0.445], ["Ga", 0.1667, 0.1667, 0.445], ["Ga", 0.3333, 0.5, 0.445], ["Ga", 0.5, 0.8333, 0.445], ["Ga", 0.5, 0.3333, 0.445], ["Ga", 0.6667, 0.6667, 0.445], ["Ga", 0.8333, 1.0, 0.445], ["Ga", 0.6667, 0.1667, 0.445], ["Ga", 0.8333, 0.5, 0.445], ["Ga", 0.0, 0.8333, 0.445], ["Ga", 1.0, 0.3333, 0.445], ["N", 0.0, 0.5, 0.431], ["N", 0.1667, 0.8333, 0.431], ["N", 0.0, 0.0, 0.431], ["N", 0.1667, 0.3333, 0.431], ["N", 0.3333, 0.6667, 0.431], ["N", 0.3333, 0.1667, 0.431], ["N", 0.5, 0.5, 0.431], ["N", 0.6667, 0.8333, 0.431], ["N", 0.5, 0.0, 0.431], ["N", 0.6667, 0.3333, 0.431], ["N", 0.8333, 0.6667, 0.431], ["N", 0.8333, 0.1667, 0.431], ["Ga", 0.0, 0.5, 0.388], ["Ga", 0.1667, 0.8333, 0.388], ["Ga", 0.0, 0.0, 0.388], ["Ga", 0.1667, 0.3333, 0.388], ["Ga", 0.3333, 0.6667, 0.388], ["Ga", 0.3333, 0.1667, 0.388], ["Ga", 0.5, 0.5, 0.388], ["Ga", 0.6667, 0.8333, 0.388], ["Ga", 0.5, 0.0, 0.388], ["Ga", 0.6667, 0.3333, 0.388], ["Ga", 0.8333, 0.6667, 0.388], ["Ga", 0.8333, 0.1667, 0.388], ["N", 0.1667, 0.6667, 0.3739], ["N", 0.3333, 1.0, 0.3739], ["N", 0.1667, 0.1667, 0.3739], ["N", 0.3333, 0.5, 0.3739], ["N", 0.5, 0.8333, 0.3739], ["N", 0.5, 0.3333, 0.3739], ["N", 0.6667, 0.6667, 0.3739], ["N", 0.8333, 1.0, 0.3739], ["N", 0.6667, 0.1667, 0.3739], ["N", 0.8333, 0.5, 0.3739], ["N", 0.0, 0.8333, 0.3739], ["N", 1.0, 0.3333, 0.3739], ["H", 0.3333, 1.0, 0.3515], ["H", 0.1667, 0.1667, 0.3515], ["H", 0.3333, 0.5, 0.3515], ["H", 0.5, 0.8333, 0.3515], ["H", 0.6667, 0.6667, 0.3515], ["H", 0.6667, 0.1667, 0.3515], ["H", 0.8333, 0.5, 0.3515], ["H", 0.0, 0.8333, 0.3515], ["H", 1.0, 0.3333, 0.3515], ["Ga", 0.0034, 0.5016, 0.0034], ["Ga", 0.1621, 0.8256, 0.9989], ["Ga", 0.003, 0.0012, 0.9978], ["Ga", 0.1692, 0.3365, 1.0], ["Ga", 0.3481, 0.6723, 0.0022], ["Ga", 0.3339, 0.1627, 0.9987], ["Ga", 0.5005, 0.4966, 0.9974], ["Ga", 0.6677, 0.8332, 0.999], ["Ga", 0.4999, 0.9993, 0.9994], ["Ga", 0.6732, 0.3337, 0.0012], ["Ga", 0.83, 0.6668, 0.9999], ["Ga", 0.8357, 0.164, 0.9992], ["N", 0.1743, 0.6669, 0.0143], ["N", 0.33, 0.9952, 0.0131], ["N", 0.1699, 0.1682, 0.013], ["N", 0.3379, 0.4993, 0.0142], ["N", 0.5083, 0.8401, 0.0153], ["N", 0.502, 0.3302, 0.0128], ["N", 0.6629, 0.665, 0.0135], ["N", 0.8356, 0.9988, 0.013], ["N", 0.6687, 0.1645, 0.0137], ["N", 0.8358, 0.5033, 0.0149], ["N", 0.9994, 0.8332, 0.0132], ["N", 0.0001, 0.331, 0.0145], ["Ga", 0.1683, 0.6676, 0.0573], ["Ga", 0.3329, 0.9995, 0.0564], ["Ga", 0.1671, 0.1665, 0.0563], ["Ga", 0.3343, 0.4995, 0.0569], ["Ga", 0.5019, 0.8349, 0.0575], ["Ga", 0.4998, 0.3331, 0.0563], ["Ga", 0.6655, 0.6663, 0.0565], ["Ga", 0.8337, 0.9996, 0.0563], ["Ga", 0.6669, 0.1658, 0.0568], ["Ga", 0.8331, 0.5007, 0.0576], ["Ga", 0.0001, 0.8338, 0.0564], ["Ga", 0.9999, 0.3321, 0.0573], ["N", 0.0, 0.5, 0.0711], ["N", 0.1667, 0.8333, 0.0711], ["N", 0.0, 0.0, 0.0711], ["N", 0.1667, 0.3333, 0.0711], ["N", 0.3333, 0.6667, 0.0711], ["N", 0.3333, 0.1667, 0.0711], ["N", 0.5, 0.5, 0.0711], ["N", 0.6667, 0.8333, 0.0711], ["N", 0.5, 0.0, 0.0711], ["N", 0.6667, 0.3333, 0.0711], ["N", 0.8333, 0.6667, 0.0711], ["N", 0.8333, 0.1667, 0.0711], ["Ga", 0.0, 0.5, 0.1141], ["Ga", 0.1667, 0.8333, 0.1141], ["Ga", 0.0, 0.0, 0.1141], ["Ga", 0.1667, 0.3333, 0.1141], ["Ga", 0.3333, 0.6667, 0.1141], ["Ga", 0.3333, 0.1667, 0.1141], ["Ga", 0.5, 0.5, 0.1141], ["Ga", 0.6667, 0.8333, 0.1141], ["Ga", 0.5, 0.0, 0.1141], ["Ga", 0.6667, 0.3333, 0.1141], ["Ga", 0.8333, 0.6667, 0.1141], ["Ga", 0.8333, 0.1667, 0.1141], ["N", 0.1667, 0.6667, 0.1281], ["N", 0.3333, 1.0, 0.1281], ["N", 0.1667, 0.1667, 0.1281], ["N", 0.3333, 0.5, 0.1281], ["N", 0.5, 0.8333, 0.1281], ["N", 0.5, 0.3333, 0.1281], ["N", 0.6667, 0.6667, 0.1281], ["N", 0.8333, 1.0, 0.1281], ["N", 0.6667, 0.1667, 0.1281], ["N", 0.8333, 0.5, 0.1281], ["N", 0.0, 0.8333, 0.1281], ["N", 1.0, 0.3333, 0.1281], ["Ga", 0.1667, 0.6667, 0.1711], ["Ga", 0.3333, 1.0, 0.1711], ["Ga", 0.1667, 0.1667, 0.1711], ["Ga", 0.3333, 0.5, 0.1711], ["Ga", 0.5, 0.8333, 0.1711], ["Ga", 0.5, 0.3333, 0.1711], ["Ga", 0.6667, 0.6667, 0.1711], ["Ga", 0.8333, 1.0, 0.1711], ["Ga", 0.6667, 0.1667, 0.1711], ["Ga", 0.8333, 0.5, 0.1711], ["Ga", 0.0, 0.8333, 0.1711], ["Ga", 1.0, 0.3333, 0.1711], ["N", 0.0, 0.5, 0.1852], ["N", 0.1667, 0.8333, 0.1852], ["N", 0.0, 0.0, 0.1852], ["N", 0.1667, 0.3333, 0.1852], ["N", 0.3333, 0.6667, 0.1852], ["N", 0.3333, 0.1667, 0.1852], ["N", 0.5, 0.5, 0.1852], ["N", 0.6667, 0.8333, 0.1852], ["N", 0.5, 0.0, 0.1852], ["N", 0.6667, 0.3333, 0.1852], ["N", 0.8333, 0.6667, 0.1852], ["N", 0.8333, 0.1667, 0.1852], ["Ga", 0.0, 0.5, 0.2281], ["Ga", 0.1667, 0.8333, 0.2281], ["Ga", 0.0, 0.0, 0.2281], ["Ga", 0.1667, 0.3333, 0.2281], ["Ga", 0.3333, 0.6667, 0.2281], ["Ga", 0.3333, 0.1667, 0.2281], ["Ga", 0.5, 0.5, 0.2281], ["Ga", 0.6667, 0.8333, 0.2281], ["Ga", 0.5, 0.0, 0.2281], ["Ga", 0.6667, 0.3333, 0.2281], ["Ga", 0.8333, 0.6667, 0.2281], ["Ga", 0.8333, 0.1667, 0.2281], ["N", 0.1667, 0.6667, 0.2422], ["N", 0.3333, 1.0, 0.2422], ["N", 0.1667, 0.1667, 0.2422], ["N", 0.3333, 0.5, 0.2422], ["N", 0.5, 0.8333, 0.2422], ["N", 0.5, 0.3333, 0.2422], ["N", 0.6667, 0.6667, 0.2422], ["N", 0.8333, 1.0, 0.2422], ["N", 0.6667, 0.1667, 0.2422], ["N", 0.8333, 0.5, 0.2422], ["N", 0.0, 0.8333, 0.2422], ["N", 1.0, 0.3333, 0.2422], ["H", 0.3333, 1.0, 0.2646], ["H", 0.1667, 0.1667, 0.2646], ["H", 0.3333, 0.5, 0.2646], ["H", 0.5, 0.8333, 0.2646], ["H", 0.6667, 0.6667, 0.2646], ["H", 0.6667, 0.1667, 0.2646], ["H", 0.8333, 0.5, 0.2646], ["H", 0.0, 0.8333, 0.2646], ["H", 1.0, 0.3333, 0.2646], ["O", 0.912, 0.2201, 0.8053], ["O", 0.1965, 0.234, 0.7554], ["O", 0.8014, 0.8372, 0.7063], ["Al", 0.5997, 0.5695, 0.8124], ["O", 0.4825, 0.3922, 0.7943], ["Sm", 0.727, 0.2427, 0.7961], ["O", 0.5105, 0.4812, 0.957], ["O", 0.837, 0.1612, 0.6579], ["O", 0.1339, 0.7895, 0.9587], ["O", 0.4736, 0.6185, 0.7902], ["Al", 0.0265, 0.1509, 0.6776], ["O", 0.0272, 0.1264, 0.8978], ["O", 0.8471, 0.1808, 0.9575], ["O", 0.9007, 0.4166, 0.913], ["O", 0.358, 0.9163, 0.7408], ["Al", 0.732, 0.7499, 0.7396], ["O", 0.6558, 0.0852, 0.7603], ["O", 0.5097, 0.4952, 0.6569], ["O", 0.5421, 0.0392, 0.6548], ["O", 0.0087, 0.0261, 0.9579], ["O", 0.7838, 0.4894, 0.7066], ["O", 0.1133, 0.3088, 0.8437], ["O", 0.7027, 0.3458, 0.6544], ["Al", 0.4523, 0.9653, 0.8174], ["O", 0.482, 0.9792, 0.9591], ["O", 0.8454, 0.1863, 0.8747], ["O", 0.684, 0.8107, 0.6538], ["Sm", 0.6607, 0.6614, 0.9289], ["Al", 0.8337, 0.5162, 0.6696], ["Sm", 0.0078, 0.8782, 0.8703], ["Al", 0.9125, 0.5592, 0.8268], ["Sm", 0.372, 0.881, 0.6854], ["O", 0.684, 0.8589, 0.7576], ["Sm", 0.3701, 0.4493, 0.7535], ["O", 0.9851, 0.4757, 0.851], ["Al", 0.8656, 0.3545, 0.8774], ["O", 0.1965, 0.8865, 0.6564], ["O", 0.7498, 0.7427, 0.8074], ["Sm", 0.7688, 0.9458, 0.8039], ["Sm", 0.8413, 0.0059, 0.9272], ["O", 0.8429, 0.6745, 0.6563], ["Sm", 0.9502, 0.6428, 0.9307], ["O", 0.357, 0.3029, 0.9005], ["O", 0.8517, 0.815, 0.9056], ["Sm", 0.493, 0.1447, 0.7413], ["Sm", 0.2947, 0.9495, 0.9305], ["Al", 0.856, 0.337, 0.9477], ["Al", 0.3415, 0.633, 0.808], ["Al", 0.0794, 0.0783, 0.7355], ["O", 0.2058, 0.0215, 0.8924], ["Sm", 0.2069, 0.5548, 0.9398], ["O", 0.1705, 0.7233, 0.7053], ["O", 0.0047, 0.7406, 0.8298], ["O", 0.4782, 0.1229, 0.7978], ["Al", 0.3627, 0.1629, 0.8811], ["O", 0.7048, 0.3348, 0.9604], ["O", 0.3344, 0.621, 0.845], ["Al", 0.8157, 0.3669, 0.7264], ["O", 0.4553, 0.2644, 0.8506], ["O", 0.3792, 0.0832, 0.6979], ["O", 0.3796, 0.805, 0.7988], ["Al", 0.0297, 0.3905, 0.8209], ["O", 0.3943, 0.6897, 0.9624], ["O", 0.6627, 0.8402, 0.9574], ["Al", 0.8367, 0.8271, 0.6695], ["O", 0.3496, 0.7932, 0.9156], ["O", 0.1608, 0.1203, 0.6968], ["O", 0.9865, 0.5105, 0.6598], ["Al", 0.4107, 0.2278, 0.8127], ["Al", 0.6264, 0.4269, 0.8614], ["Al", 0.0925, 0.5404, 0.7658], ["O", 0.9564, 0.999, 0.7729], ["O", 0.4906, 0.3426, 0.7295], ["Sm", 0.3811, 0.3235, 0.6871], ["O", 0.5435, 0.5331, 0.85], ["Sm", 0.7444, 0.025, 0.7232], ["O", 0.5343, 0.8524, 0.7075], ["O", 0.233, 0.1159, 0.8161], ["O", 0.6981, 0.3052, 0.8657], ["Sm", 0.9682, 0.8002, 0.784], ["O", 0.4775, 0.1329, 0.9036], ["O", 0.0934, 0.702, 0.7663], ["O", 0.1792, 0.3613, 0.9595], ["O", 0.7045, 0.3557, 0.7554], ["O", 0.2649, 0.5944, 0.7469], ["O", 0.3176, 0.1789, 0.6504], ["Sm", 0.1547, 0.5222, 0.696], ["O", 0.5806, 0.598, 0.7278], ["Sm", 0.2465, 0.7152, 0.8733], ["O", 0.8081, 0.6616, 0.9597], ["Sm", 0.1001, 0.1796, 0.7994], ["O", 0.9974, 0.4953, 0.9624], ["Al", 0.6679, 0.4865, 0.737], ["O", 0.077, 0.7385, 0.8934], ["O", 0.6267, 0.9332, 0.909], ["Al", 0.5064, 0.8518, 0.9403], ["Sm", 0.1817, 0.1995, 0.9332], ["O", 0.2313, 0.5145, 0.8967], ["O", 0.9634, 0.1312, 0.7144], ["O", 0.136, 0.3103, 0.6593], ["O", 0.9418, 0.015, 0.8399], ["Al", 0.1735, 0.8173, 0.7368], ["Al", 0.2333, 0.0393, 0.6748], ["O", 0.7307, 0.4916, 0.8272], ["Sm", 0.4557, 0.7973, 0.7545], ["O", 0.9425, 0.4686, 0.797], ["Al", 0.6955, 0.1878, 0.6677], ["O", 0.3244, 0.4719, 0.7041], ["O", 0.0995, 0.9257, 0.7404], ["Sm", 0.5159, 0.6642, 0.6845], ["O", 0.3341, 0.1524, 0.9571], ["O", 0.7983, 0.6498, 0.7549], ["O", 0.1757, 0.4848, 0.7964], ["O", 0.6621, 0.4916, 0.9002], ["O", 0.7114, 0.2069, 0.7064], ["O", 0.3393, 0.6787, 0.6604], ["Al", 0.9804, 0.1578, 0.8633], ["O", 0.6335, 0.0284, 0.825], ["Sm", 0.6014, 0.0641, 0.8754], ["Sm", 0.3254, 0.4391, 0.8664], ["Sm", 0.537, 0.3216, 0.9329], ["O", 0.9765, 0.9901, 0.656], ["O", 0.3887, 0.9338, 0.8536], ["O", 0.9904, 0.4306, 0.7345]]}, "structure_after_r2scan": {"lattice_angstrom": [[9.567, 5.524, 0.0], [-9.567, 5.524, 0.0], [0.0, 0.0, 45.539]], "sites_fractional": [["Ga", 0.0006, 0.5004, 0.6183], ["Ga", 0.1705, 0.8397, 0.6169], ["Ga", 0.0007, 0.0026, 0.6141], ["Ga", 0.1647, 0.3306, 0.6184], ["Ga", 0.3334, 0.6659, 0.6186], ["Ga", 0.3339, 0.1678, 0.6112], ["Ga", 0.5034, 0.4996, 0.6156], ["Ga", 0.6698, 0.8343, 0.6144], ["Ga", 0.5065, 0.0055, 0.6148], ["Ga", 0.6678, 0.3347, 0.6141], ["Ga", 0.8338, 0.6684, 0.6141], ["Ga", 0.8378, 0.1683, 0.6169], ["N", 0.1676, 0.6689, 0.6041], ["N", 0.3375, 0.0005, 0.6007], ["N", 0.1636, 0.1683, 0.6006], ["N", 0.3325, 0.4986, 0.6038], ["N", 0.5, 0.8325, 0.6029], ["N", 0.5036, 0.3351, 0.6005], ["N", 0.668, 0.6663, 0.6006], ["N", 0.8347, 0.0027, 0.6012], ["N", 0.673, 0.1712, 0.6011], ["N", 0.8363, 0.5029, 0.6021], ["N", 0.002, 0.8355, 0.602], ["N", 0.0025, 0.337, 0.6029], ["Ga", 0.1668, 0.6667, 0.5603], ["Ga", 0.3339, 0.9992, 0.5585], ["Ga", 0.1654, 0.1676, 0.5584], ["Ga", 0.3324, 0.4995, 0.5602], ["Ga", 0.4993, 0.8326, 0.5595], ["Ga", 0.5012, 0.3344, 0.5582], ["Ga", 0.6666, 0.6663, 0.5584], ["Ga", 0.8334, 0.001, 0.5587], ["Ga", 0.6679, 0.1672, 0.5587], ["Ga", 0.8344, 0.5004, 0.5591], ["Ga", 0.0008, 0.8338, 0.5589], ["Ga", 0.0005, 0.3339, 0.56], ["N", 0.0, 0.5, 0.545], ["N", 0.1667, 0.8333, 0.545], ["N", 0.0, 0.0, 0.545], ["N", 0.1667, 0.3333, 0.545], ["N", 0.3333, 0.6667, 0.545], ["N", 0.3333, 0.1667, 0.545], ["N", 0.5, 0.5, 0.545], ["N", 0.6667, 0.8333, 0.545], ["N", 0.5, 0.0, 0.545], ["N", 0.6667, 0.3333, 0.545], ["N", 0.8333, 0.6667, 0.545], ["N", 0.8333, 0.1667, 0.545], ["Ga", 0.0, 0.5, 0.5021], ["Ga", 0.1667, 0.8333, 0.5021], ["Ga", 0.0, 0.0, 0.5021], ["Ga", 0.1667, 0.3333, 0.5021], ["Ga", 0.3333, 0.6667, 0.5021], ["Ga", 0.3333, 0.1667, 0.5021], ["Ga", 0.5, 0.5, 0.5021], ["Ga", 0.6667, 0.8333, 0.5021], ["Ga", 0.5, 0.0, 0.5021], ["Ga", 0.6667, 0.3333, 0.5021], ["Ga", 0.8333, 0.6667, 0.5021], ["Ga", 0.8333, 0.1667, 0.5021], ["N", 0.1667, 0.6667, 0.488], ["N", 0.3333, 1.0, 0.488], ["N", 0.1667, 0.1667, 0.488], ["N", 0.3333, 0.5, 0.488], ["N", 0.5, 0.8333, 0.488], ["N", 0.5, 0.3333, 0.488], ["N", 0.6667, 0.6667, 0.488], ["N", 0.8333, 1.0, 0.488], ["N", 0.6667, 0.1667, 0.488], ["N", 0.8333, 0.5, 0.488], ["N", 0.0, 0.8333, 0.488], ["N", 1.0, 0.3333, 0.488], ["Ga", 0.1667, 0.6667, 0.445], ["Ga", 0.3333, 1.0, 0.445], ["Ga", 0.1667, 0.1667, 0.445], ["Ga", 0.3333, 0.5, 0.445], ["Ga", 0.5, 0.8333, 0.445], ["Ga", 0.5, 0.3333, 0.445], ["Ga", 0.6667, 0.6667, 0.445], ["Ga", 0.8333, 1.0, 0.445], ["Ga", 0.6667, 0.1667, 0.445], ["Ga", 0.8333, 0.5, 0.445], ["Ga", 0.0, 0.8333, 0.445], ["Ga", 1.0, 0.3333, 0.445], ["N", 0.0, 0.5, 0.431], ["N", 0.1667, 0.8333, 0.431], ["N", 0.0, 0.0, 0.431], ["N", 0.1667, 0.3333, 0.431], ["N", 0.3333, 0.6667, 0.431], ["N", 0.3333, 0.1667, 0.431], ["N", 0.5, 0.5, 0.431], ["N", 0.6667, 0.8333, 0.431], ["N", 0.5, 0.0, 0.431], ["N", 0.6667, 0.3333, 0.431], ["N", 0.8333, 0.6667, 0.431], ["N", 0.8333, 0.1667, 0.431], ["Ga", 0.0, 0.5, 0.388], ["Ga", 0.1667, 0.8333, 0.388], ["Ga", 0.0, 0.0, 0.388], ["Ga", 0.1667, 0.3333, 0.388], ["Ga", 0.3333, 0.6667, 0.388], ["Ga", 0.3333, 0.1667, 0.388], ["Ga", 0.5, 0.5, 0.388], ["Ga", 0.6667, 0.8333, 0.388], ["Ga", 0.5, 0.0, 0.388], ["Ga", 0.6667, 0.3333, 0.388], ["Ga", 0.8333, 0.6667, 0.388], ["Ga", 0.8333, 0.1667, 0.388], ["N", 0.1667, 0.6667, 0.3739], ["N", 0.3333, 1.0, 0.3739], ["N", 0.1667, 0.1667, 0.3739], ["N", 0.3333, 0.5, 0.3739], ["N", 0.5, 0.8333, 0.3739], ["N", 0.5, 0.3333, 0.3739], ["N", 0.6667, 0.6667, 0.3739], ["N", 0.8333, 1.0, 0.3739], ["N", 0.6667, 0.1667, 0.3739], ["N", 0.8333, 0.5, 0.3739], ["N", 0.0, 0.8333, 0.3739], ["N", 1.0, 0.3333, 0.3739], ["H", 0.3333, 1.0, 0.3515], ["H", 0.1667, 0.1667, 0.3515], ["H", 0.3333, 0.5, 0.3515], ["H", 0.5, 0.8333, 0.3515], ["H", 0.6667, 0.6667, 0.3515], ["H", 0.6667, 0.1667, 0.3515], ["H", 0.8333, 0.5, 0.3515], ["H", 0.0, 0.8333, 0.3515], ["H", 1.0, 0.3333, 0.3515], ["Ga", 0.0005, 0.5016, 0.0048], ["Ga", 0.1539, 0.8214, 0.9996], ["Ga", 0.0027, 0.0027, 0.9982], ["Ga", 0.1627, 0.337, 0.0012], ["Ga", 0.342, 0.6678, 0.0009], ["Ga", 0.3307, 0.1631, 0.9991], ["Ga", 0.4943, 0.4913, 0.9972], ["Ga", 0.6627, 0.8311, 0.0002], ["Ga", 0.4943, 0.9962, 0.9994], ["Ga", 0.6725, 0.3345, 0.0009], ["Ga", 0.8218, 0.6666, 0.0009], ["Ga", 0.831, 0.1607, 0.0011], ["N", 0.1723, 0.6664, 0.0147], ["N", 0.3248, 0.9934, 0.0129], ["N", 0.1681, 0.1698, 0.0136], ["N", 0.3347, 0.4984, 0.0143], ["N", 0.501, 0.8365, 0.0151], ["N", 0.501, 0.3287, 0.0129], ["N", 0.6539, 0.6614, 0.0145], ["N", 0.8331, 0.9963, 0.0137], ["N", 0.6633, 0.1627, 0.0137], ["N", 0.8321, 0.5041, 0.0154], ["N", 0.9938, 0.8324, 0.0138], ["N", 0.9938, 0.3294, 0.0159], ["Ga", 0.1688, 0.6679, 0.0574], ["Ga", 0.3322, 0.9991, 0.0562], ["Ga", 0.1669, 0.1669, 0.0565], ["Ga", 0.3345, 0.5001, 0.0568], ["Ga", 0.5005, 0.8341, 0.0572], ["Ga", 0.4999, 0.3332, 0.0563], ["Ga", 0.664, 0.6657, 0.0569], ["Ga", 0.8336, 0.9991, 0.0566], ["Ga", 0.6659, 0.1657, 0.0568], ["Ga", 0.8324, 0.5008, 0.0577], ["Ga", 0.9992, 0.8337, 0.0566], ["Ga", 0.9994, 0.3321, 0.0579], ["N", 0.0, 0.5, 0.0711], ["N", 0.1667, 0.8333, 0.0711], ["N", 0.0, 0.0, 0.0711], ["N", 0.1667, 0.3333, 0.0711], ["N", 0.3333, 0.6667, 0.0711], ["N", 0.3333, 0.1667, 0.0711], ["N", 0.5, 0.5, 0.0711], ["N", 0.6667, 0.8333, 0.0711], ["N", 0.5, 0.0, 0.0711], ["N", 0.6667, 0.3333, 0.0711], ["N", 0.8333, 0.6667, 0.0711], ["N", 0.8333, 0.1667, 0.0711], ["Ga", 0.0, 0.5, 0.1141], ["Ga", 0.1667, 0.8333, 0.1141], ["Ga", 0.0, 0.0, 0.1141], ["Ga", 0.1667, 0.3333, 0.1141], ["Ga", 0.3333, 0.6667, 0.1141], ["Ga", 0.3333, 0.1667, 0.1141], ["Ga", 0.5, 0.5, 0.1141], ["Ga", 0.6667, 0.8333, 0.1141], ["Ga", 0.5, 0.0, 0.1141], ["Ga", 0.6667, 0.3333, 0.1141], ["Ga", 0.8333, 0.6667, 0.1141], ["Ga", 0.8333, 0.1667, 0.1141], ["N", 0.1667, 0.6667, 0.1281], ["N", 0.3333, 1.0, 0.1281], ["N", 0.1667, 0.1667, 0.1281], ["N", 0.3333, 0.5, 0.1281], ["N", 0.5, 0.8333, 0.1281], ["N", 0.5, 0.3333, 0.1281], ["N", 0.6667, 0.6667, 0.1281], ["N", 0.8333, 1.0, 0.1281], ["N", 0.6667, 0.1667, 0.1281], ["N", 0.8333, 0.5, 0.1281], ["N", 0.0, 0.8333, 0.1281], ["N", 1.0, 0.3333, 0.1281], ["Ga", 0.1667, 0.6667, 0.1711], ["Ga", 0.3333, 1.0, 0.1711], ["Ga", 0.1667, 0.1667, 0.1711], ["Ga", 0.3333, 0.5, 0.1711], ["Ga", 0.5, 0.8333, 0.1711], ["Ga", 0.5, 0.3333, 0.1711], ["Ga", 0.6667, 0.6667, 0.1711], ["Ga", 0.8333, 1.0, 0.1711], ["Ga", 0.6667, 0.1667, 0.1711], ["Ga", 0.8333, 0.5, 0.1711], ["Ga", 0.0, 0.8333, 0.1711], ["Ga", 1.0, 0.3333, 0.1711], ["N", 0.0, 0.5, 0.1852], ["N", 0.1667, 0.8333, 0.1852], ["N", 0.0, 0.0, 0.1852], ["N", 0.1667, 0.3333, 0.1852], ["N", 0.3333, 0.6667, 0.1852], ["N", 0.3333, 0.1667, 0.1852], ["N", 0.5, 0.5, 0.1852], ["N", 0.6667, 0.8333, 0.1852], ["N", 0.5, 0.0, 0.1852], ["N", 0.6667, 0.3333, 0.1852], ["N", 0.8333, 0.6667, 0.1852], ["N", 0.8333, 0.1667, 0.1852], ["Ga", 0.0, 0.5, 0.2281], ["Ga", 0.1667, 0.8333, 0.2281], ["Ga", 0.0, 0.0, 0.2281], ["Ga", 0.1667, 0.3333, 0.2281], ["Ga", 0.3333, 0.6667, 0.2281], ["Ga", 0.3333, 0.1667, 0.2281], ["Ga", 0.5, 0.5, 0.2281], ["Ga", 0.6667, 0.8333, 0.2281], ["Ga", 0.5, 0.0, 0.2281], ["Ga", 0.6667, 0.3333, 0.2281], ["Ga", 0.8333, 0.6667, 0.2281], ["Ga", 0.8333, 0.1667, 0.2281], ["N", 0.1667, 0.6667, 0.2422], ["N", 0.3333, 1.0, 0.2422], ["N", 0.1667, 0.1667, 0.2422], ["N", 0.3333, 0.5, 0.2422], ["N", 0.5, 0.8333, 0.2422], ["N", 0.5, 0.3333, 0.2422], ["N", 0.6667, 0.6667, 0.2422], ["N", 0.8333, 1.0, 0.2422], ["N", 0.6667, 0.1667, 0.2422], ["N", 0.8333, 0.5, 0.2422], ["N", 0.0, 0.8333, 0.2422], ["N", 1.0, 0.3333, 0.2422], ["H", 0.3333, 1.0, 0.2646], ["H", 0.1667, 0.1667, 0.2646], ["H", 0.3333, 0.5, 0.2646], ["H", 0.5, 0.8333, 0.2646], ["H", 0.6667, 0.6667, 0.2646], ["H", 0.6667, 0.1667, 0.2646], ["H", 0.8333, 0.5, 0.2646], ["H", 0.0, 0.8333, 0.2646], ["H", 1.0, 0.3333, 0.2646], ["O", 0.9096, 0.2197, 0.806], ["O", 0.2098, 0.2199, 0.7565], ["O", 0.8092, 0.8339, 0.7062], ["Al", 0.5985, 0.5811, 0.8144], ["O", 0.5037, 0.4111, 0.7952], ["Sm", 0.7297, 0.2597, 0.801], ["O", 0.4826, 0.4559, 0.9567], ["O", 0.8288, 0.1637, 0.6574], ["O", 0.11, 0.7775, 0.9601], ["O", 0.4785, 0.6344, 0.7968], ["Al", 0.0461, 0.1502, 0.6785], ["O", 0.0299, 0.0896, 0.8956], ["O", 0.8382, 0.1712, 0.9597], ["O", 0.9314, 0.4052, 0.9156], ["O", 0.3454, 0.9012, 0.7396], ["Al", 0.7372, 0.7403, 0.7385], ["O", 0.6461, 0.0611, 0.7642], ["O", 0.5224, 0.4972, 0.6552], ["O", 0.5378, 0.0355, 0.6545], ["O", 0.0185, 0.0327, 0.9585], ["O", 0.7857, 0.4831, 0.7076], ["O", 0.1011, 0.2982, 0.8456], ["O", 0.692, 0.3422, 0.6558], ["Al", 0.4512, 0.9793, 0.8161], ["O", 0.4711, 0.9739, 0.959], ["O", 0.851, 0.1704, 0.8788], ["O", 0.694, 0.8163, 0.6535], ["Sm", 0.6182, 0.6511, 0.929], ["Al", 0.8318, 0.5121, 0.6702], ["Sm", 0.9787, 0.8617, 0.8725], ["Al", 0.9306, 0.5573, 0.8302], ["Sm", 0.3671, 0.8697, 0.6861], ["O", 0.6828, 0.8391, 0.7578], ["Sm", 0.3704, 0.4448, 0.7548], ["O", 0.9887, 0.4627, 0.8531], ["Al", 0.8797, 0.3438, 0.8807], ["O", 0.1927, 0.8826, 0.6562], ["O", 0.7588, 0.7399, 0.8107], ["Sm", 0.7593, 0.9456, 0.8033], ["Sm", 0.8404, 0.9983, 0.929], ["O", 0.8439, 0.6716, 0.6567], ["Sm", 0.9079, 0.6192, 0.9325], ["O", 0.3512, 0.2575, 0.895], ["O", 0.8329, 0.7976, 0.9099], ["Sm", 0.4937, 0.1333, 0.7427], ["Sm", 0.2715, 0.9453, 0.9323], ["Al", 0.8646, 0.3331, 0.9502], ["Al", 0.3369, 0.6348, 0.8141], ["Al", 0.0841, 0.0712, 0.7359], ["O", 0.203, 0.9692, 0.8851], ["Sm", 0.1865, 0.5527, 0.9341], ["O", 0.1548, 0.7055, 0.7046], ["O", 0.0317, 0.7383, 0.8315], ["O", 0.465, 0.1262, 0.7955], ["Al", 0.3629, 0.1213, 0.8734], ["O", 0.7137, 0.341, 0.96], ["O", 0.308, 0.6136, 0.8509], ["Al", 0.8182, 0.3611, 0.7272], ["O", 0.4967, 0.262, 0.8494], ["O", 0.3882, 0.0852, 0.6966], ["O", 0.3658, 0.8046, 0.8038], ["Al", 0.0355, 0.3871, 0.8226], ["O", 0.3801, 0.6821, 0.9605], ["O", 0.6507, 0.8405, 0.9596], ["Al", 0.8439, 0.8276, 0.6694], ["O", 0.3302, 0.7863, 0.9129], ["O", 0.171, 0.1161, 0.6977], ["O", 0.9793, 0.5014, 0.6591], ["Al", 0.4292, 0.2492, 0.8141], ["Al", 0.6435, 0.424, 0.8638], ["Al", 0.0934, 0.5318, 0.767], ["O", 0.9557, 0.998, 0.7707], ["O", 0.4968, 0.3362, 0.7333], ["Sm", 0.4112, 0.3234, 0.6874], ["O", 0.5582, 0.5309, 0.8516], ["Sm", 0.7537, 0.0218, 0.725], ["O", 0.5377, 0.8505, 0.709], ["O", 0.2591, 0.1742, 0.8271], ["O", 0.7114, 0.3026, 0.8742], ["Sm", 0.9685, 0.7932, 0.786], ["O", 0.4675, 0.1053, 0.9033], ["O", 0.0917, 0.6915, 0.7663], ["O", 0.158, 0.3681, 0.9621], ["O", 0.7145, 0.3529, 0.7571], ["O", 0.261, 0.584, 0.7472], ["O", 0.313, 0.176, 0.6498], ["Sm", 0.1476, 0.5005, 0.6957], ["O", 0.588, 0.5877, 0.7266], ["Sm", 0.2252, 0.7593, 0.8674], ["O", 0.7727, 0.6551, 0.9621], ["Sm", 0.0986, 0.1782, 0.8003], ["O", 0.9908, 0.4952, 0.9647], ["Al", 0.6719, 0.4791, 0.7392], ["O", 0.0322, 0.6973, 0.8927], ["O", 0.6095, 0.8962, 0.9091], ["Al", 0.49, 0.8442, 0.9401], ["Sm", 0.1963, 0.2324, 0.9324], ["O", 0.2498, 0.4372, 0.9057], ["O", 0.9788, 0.1368, 0.7143], ["O", 0.1326, 0.3076, 0.6588], ["O", 0.94, 0.0098, 0.8377], ["Al", 0.1613, 0.8, 0.736], ["Al", 0.2387, 0.0376, 0.6743], ["O", 0.7517, 0.4772, 0.8307], ["Sm", 0.4542, 0.7929, 0.7574], ["O", 0.9592, 0.4734, 0.7989], ["Al", 0.6876, 0.1833, 0.6685], ["O", 0.3281, 0.4585, 0.7045], ["O", 0.0946, 0.9138, 0.7402], ["Sm", 0.5208, 0.6624, 0.6844], ["O", 0.3301, 0.1529, 0.9579], ["O", 0.7982, 0.6413, 0.7563], ["O", 0.1858, 0.4767, 0.7982], ["O", 0.671, 0.4932, 0.9019], ["O", 0.7086, 0.2013, 0.7076], ["O", 0.3368, 0.6679, 0.6599], ["Al", 0.9816, 0.1431, 0.8641], ["O", 0.626, 0.0314, 0.826], ["Sm", 0.604, 0.053, 0.8774], ["Sm", 0.3258, 0.4093, 0.8644], ["Sm", 0.5343, 0.3021, 0.9304], ["O", 0.9834, 0.9913, 0.6562], ["O", 0.3875, 0.9823, 0.8508], ["O", 0.9885, 0.4151, 0.7367]]}, "definitions": "The barrier for holes is the channel's valence edge less the insulator's, and that for electrons is the insulator's conduction edge less the channel's. By our own rule, the glass's valence edge passes over one filled level for every 20 anions, which in oxides usually puts it 0.2 to 0.7 eV under the highest, and with nitrogen can put it further. Its conduction edge passes over up to as many empty levels that are spread over fewer than ten atoms.", "run_times": ["r²SCAN and HSE06 on the channel's crystal in our DFT code (4 atoms): 11 s on 16 vCPUs (Intel Xeon).", "melt, quench and vibrations of the glass with PET-MAD, 6 runs (105 atoms): 2,243 to 2,611 s each on 4 vCPUs (AMD EPYC).", "r²SCAN relaxation of the glass in our DFT code, 6 runs (105 atoms): 200 to 678 s each on 16 vCPUs (AMD EPYC, Intel Xeon).", "levels of the glass in our DFT code, once with HSE06 and twice with dielectric-dependent PBE0, 6 runs (105 atoms): 163 to 250 s each on 16 vCPUs (AMD EPYC).", "melt and quench of the insulator on the channel with PET-MAD, 10 runs (292 atoms): 1,273 to 4,472 s each on 16 vCPUs (AMD EPYC).", "r²SCAN relaxation of the stack in our DFT code, 10 runs (382 atoms): 460 to 1,142 s each on 16 vCPUs (AMD EPYC, Intel Xeon)."]}